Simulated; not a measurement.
{"property": "migration barrier of a dopant or an impurity", "host": "WSe2", "host_structure": "bulk 2H", "guest": "Ru", "defect": "interstitial Ru", "charge": 0, "unpaired_electrons": 2, "choice_of_charge": "A rough first look in r²SCAN tried the charges +4, +3, +2, +1 and 0, and set aside +4 and +3, for which it had no lowest form that held its carriers. This one was taken as the lowest of the rest over part of the gap. It needn't be the stable one at a given Fermi level.", "definition": "The highest point of the lowest path that was found on which the guest can travel without end in at least one direction, counted from the defect's lowest form (a form is a relaxed local minimum), at a fixed charge and spin. As for diffusion in equilibrium, the path needn't pass through that form, though a guest that starts there has to get out of it first. The guest may take a host atom's site while that atom stays beside it (within 3.3 Å for the lowest form, unless the path has a lower one, and about 4.7 Å on the way, or 0.3 Å more in the larger cell). It leaves out the energy to form the defect, and any trapping at others.", "method": "Plane-wave PAW DFT in our DFT code, on the host's measured lattice (Schutte et al., 1987, doi:10.1016/0022-4596(87)90057-0), with the supercell fixed and all atoms free, but for one far atom in each layer, whose two coordinates along the layer were fixed to keep the layers in register. Forms were relaxed from many starts and joined by climbing-image elastic bands, in r²SCAN at 420 eV, in 72 sites with one mean-value k-point. The search then went on from its low forms and hops in 192 sites with one mean-value k-point. In all it took 174 relaxations and 121 bands in r²SCAN. r²SCAN's barrier is from single points on the deciding structures, at 520 eV with 2×2×2 k-points. HSE06's adds to each of those the change from r²SCAN to HSE06 in the 72-site cell, where both relaxed the forms and the bands. HSE06 had no search of its own. The number of unpaired electrons was held, and a path on which it changes could be lower. There is no zero-point, thermal, spin–orbit or added dispersion term.", "known_errors": "Against measured barriers of interstitials, r²SCAN missed 13 in covalent semiconductors, mostly silicon, by 0.11 eV on average (at worst 0.75 too low); 5 of H, Li and He in TiO₂, SnO₂ and In₂O₃ by 0.42 eV on average (at worst 1.15 too low); and 10 loosely measured ones, most in nitrides, by 0.43 eV on average (at worst 1.15 too low). HSE06 did about as well. None was of a halogen or in HfO₂, ZrO₂ or Al₂O₃, and a measured barrier can include trapping or be along a harder direction. The search can miss a lower form or path. A second one, with other random starts and twice the effort, moved 3 of 97 barriers by over 0.1 eV. VASP, on the same structures, came within 0.02 eV of 18 r²SCAN barriers of closed-shell defects in hosts with a gap, on average, and 0.11 at worst.", "migration_barrier_eV": {"r2SCAN": 0.82, "HSE06": 0.83}, "r2SCAN_barrier_is_for_travel": "within the (0 0 1) plane", "directions": {"about": "These are r²SCAN's as relaxed, and those by extent count from form A. Directions and planes are in the conventional cell, and stand for their equivalents, which together may span more dimensions than one path does. All but the lowest had a lighter search, and so are upper bounds.", "r2SCAN_barriers_by_extent_of_travel_eV": {"within the (0 0 1) plane": 0.81, "in all three dimensions": 2.63}}, "path": {"about": "Structures and energies here are r²SCAN's as relaxed, before the final single points, and energies count from form A. A letter stands for all of a form's copies by symmetry, and a hop may be taken either way. Up to five of the lowest forms are listed, with those on the path. Other atoms than those named may lie well off their sites.", "forms": {"A": {"r2SCAN_energy_eV": 0.0, "is": "Ru between the sites. Nearest to the guest are 4 Se at 2.31 to 2.37 Å and 1 W at 2.83 Å."}, "B": {"r2SCAN_energy_eV": 0.15, "is": "Ru between the sites. Nearest to the guest are 6 Se at 2.51 Å."}, "C": {"r2SCAN_energy_eV": 1.55, "is": "Ru between the sites. Nearest to the guest are 1 W at 2.23 Å, 2 Se at 2.32 Å and 1 Se at 2.55 Å."}, "D": {"r2SCAN_energy_eV": 1.78, "is": "Ru between the sites. Nearest to the guest are 1 Se at 2.21 Å, 2 Se at 2.42 Å and 2 W at 2.50 Å."}, "E": {"r2SCAN_energy_eV": 2.23, "is": "Ru between the sites. Nearest to the guest are 1 W at 2.26 Å, 3 Se at 2.32 to 2.54 Å, 1 W at 2.48 Å, 1 W at 2.69 Å and 1 Se at 2.81 Å."}}, "hops": [{"hop": 1, "between": ["A", "B"], "largest_moves": "Ru by 1.9 Å", "r2SCAN_energies_along_it_eV": [0.0, 0.2, 0.81, 0.41, 0.15], "is_the_highest": true, "its_moments_or_occupations_change_on_the_way": true}], "a_sequence_of_hops_that_repeats": [1, 1], "at_the_highest_saddle": "Nearest to the guest are 3 Se at 2.32 to 2.34 Å."}, "other_spins_with_energies_over_this_lowest_form": [{"unpaired_electrons": 0, "is_a_closed_shell": true, "lowest_form_eV": {"r2SCAN": 0.15, "HSE06": 0.23}, "top_of_its_path_eV": {"r2SCAN": 1.33, "HSE06": 1.42}}], "r2SCAN_as_relaxed_by_sites_in_the_supercell_eV": {"72": 0.82, "192": 0.81, "72, for the larger cell's form and saddle": 0.82}, "structures": {"about": "The cells are the host's measured ones. The atoms are those within 4.5 Å of the guest, in Å from it, as r²SCAN relaxed them. The saddle needn't lie beside the lowest form.", "space_group": "P6_3/mmc (194)", "conventional_cell_ang": [[3.282, 0.0, 0.0], [-1.641, 2.842, 0.0], [0.0, 0.0, 12.96]], "supercell_ang": [[13.128, 0.0, 0.0], [-6.564, 11.369, 0.0], [0.0, 0.0, 25.92]], "lowest_form": ["Ru 0.00 0.00 0.00", "Se -0.16 0.12 2.30", "Se 1.75 -0.96 -1.18", "Se -1.83 -0.90 -1.18", "Se -0.10 2.06 -1.16", "W -0.09 0.08 -2.83", "Se 1.51 -2.71 2.11", "Se 3.13 0.09 2.11", "Se -1.76 -2.72 2.12", "Se -0.08 -3.69 -1.17", "Se 1.50 2.93 2.12", "Se 3.20 1.97 -1.17", "Se -3.39 0.09 2.12", "Se -1.75 2.94 2.12", "Se -3.38 1.98 -1.16", "W 1.55 -0.86 3.83", "W 1.57 -2.79 -2.86", "W 3.24 0.10 -2.87", "W -1.73 -2.78 -2.84", "W -1.82 -0.87 3.85", "W -0.13 2.05 3.84", "W 1.58 2.93 -2.84", "W -3.40 0.11 -2.85", "W -1.76 2.93 -2.84"], "highest_saddle": ["Ru 0.00 0.00 0.00", "Se -1.87 -0.05 1.38", "Se 1.87 -0.05 1.38", "Se 0.01 -1.09 -2.07", "Se 0.00 2.72 1.33", "Se -1.62 1.75 -1.94", "Se 1.63 1.75 -1.94", "W 0.00 -0.97 2.95", "Se 0.00 -2.90 1.29", "W -1.68 1.82 3.02", "W 1.68 1.82 3.02", "Se -3.26 -1.06 -1.94", "Se 3.27 -1.06 -1.94", "W -1.67 -0.11 -3.66", "W 1.68 -0.11 -3.66"]}, "warnings_in_any_run_including_those_set_aside": {"cutoff_below_recommended": "The cutoff of 420 eV is below the recommended 500 eV.", "changed_orbitals": "An atom's p, d or f electrons moved to other orbitals or atoms between two SCF runs.", "lost_moment": "An atom or the cell lost its initial magnetic moment.", "changed_spin": "The magnetic moment of an atom or the cell changed by 0.2 Bohr magnetons between two SCF runs.", "neb_electronic_states": "The barrier may be based on energies from two different electronic states.", "neb_end_point": "The last end point has a residual force of 0.0886 eV/Å, so the barrier from this end point is underestimated.", "barrier_in_doubt": "The path is highest at an end point, so it has no barrier, to the accuracy of force_tolerance."}, "run_times": ["a first look at one charge, with several r²SCAN relaxations side by side, in our DFT code (73 atoms): 575 s on 16 vCPUs (AMD EPYC).", "a stretch of the search, which is many r²SCAN relaxations and elastic bands, in our DFT code, 7 runs (73 atoms): 780 to 7,926 s each on 16 vCPUs (AMD EPYC).", "r²SCAN single point, in our DFT code, 6 runs (73 atoms): 20 to 69 s each on 16 vCPUs (AMD EPYC, Intel Xeon).", "a stretch of the search, which is many r²SCAN relaxations and elastic bands, in our DFT code, 5 runs (193 atoms): 6,325 to 9,978 s each on 32 vCPUs (AMD EPYC, Intel Xeon).", "r²SCAN single point, at the higher cutoff and on the finer mesh, in our DFT code, 3 runs (193 atoms): 706 to 778 s each on 32 vCPUs (AMD EPYC).", "relaxations in r²SCAN and then in HSE06, in our DFT code, 3 runs (73 atoms): 219 to 737 s each on 16 vCPUs (AMD EPYC).", "elastic bands in r²SCAN and then in HSE06, with their ends' relaxations, in our DFT code, 3 runs (73 atoms): 1,342 to 2,449 s each on 16 vCPUs (AMD EPYC).", "HSE06 single point, in our DFT code, 2 runs (73 atoms): 198 to 381 s each on 16 vCPUs (AMD EPYC).", "r²SCAN single point, at the higher cutoff and on the finer mesh, in our DFT code, 3 runs (193 atoms): 626 to 817 s each on 16 vCPUs (AMD EPYC).", "r²SCAN single points that test a closed shell against spin-polarised states, in our DFT code (193 atoms): 1,011 s on 32 vCPUs (AMD EPYC).", "r²SCAN and HSE06 single points that test a closed shell against spin-polarised states, in our DFT code, 2 runs (73 atoms): 1,236 to 1,365 s each on 16 vCPUs (AMD EPYC)."]}